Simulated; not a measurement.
{"subject": "Segregation of F as an interstitial to the Σ3 (111)[1-10] symmetric tilt boundary of NiSi2 (fluorite)", "series": ["Guests as interstitials at the Σ3 (111)[1-10] symmetric tilt boundary of NiSi2 (fluorite), in which the guest changes", "F as an interstitial at the grain boundaries of NiSi2 (fluorite), in which the boundary changes"], "method": "Plane-wave PAW r²SCAN in our DFT code, at a cutoff of 570 eV, with no spin–orbit coupling, zero-point energy or entropy. The periodic cell has 210 sites and one guest for every 0.88 nm² of the boundary, 10.1 Å from its images. Its size is fixed, and its second boundary, whose atoms are held, is 16.4 Å away. The learned potential PET-MAD proposed forms at the boundary from 46 starts. r²SCAN relaxed 10 of those forms, mostly the likeliest to be lowest. The perfect crystal, in a cell of 96 sites, was searched likewise. One of the forms at the boundary came instead from our search for this guest's hops. Throughout, the perfect crystal included, the guest is an added atom. It may prefer another sort of site, which isn't compared here. A guest beside a vacancy wasn't tried, and a large one may lie lower there. Relaxations ran to 0.015 eV/Å, looser than the program's default, on 4 k-points with a Gaussian smearing of 0.25 eV. Each energy is a single point on 21 k-points, at a smearing of 0.15 eV, with a search for lower electronic states, extrapolated to no smearing. In those the program solves a few k-points and interpolates to the rest, which isn't its default, and the search's trials take a coarser mesh. The other cells' meshes are about as dense. The other methods are such single points on r²SCAN's lowest structures, scaled to their own volume of NiSi2: PBEsol (510 eV, lengths × 1.0007) and RPBE (510 eV, lengths × 1.0174). Neighbours are an element's atoms up to 1.25 times as far as its nearest. A segregation energy is a form's energy less that of the guest's lowest form in the perfect crystal, so a negative one means that the boundary binds it. Whether the guest would dissolve or precipitate isn't tested.", "known_errors": "In our tests on 6 cases in conducting compounds, twice the area moved the lowest segregation energy by 0.03 eV on average (3% of the mean size, and at most 0.05 eV), and the change in the work of separation by 0.02 eV on average (2% of the mean size, and at most 0.03 eV). Harder searches on other potentials found a form over 0.05 eV lower, in the bulk or at the boundary, in 1 of 20 random cases, and on the faces in 1 of 20. The wider cells were of NiAl, RuAl and TiN, the searches were in those, ZrN and TaN, and neither had a silicide or an antisite. An added guest in a conducting compound has many forms. ", "lab_check": "Too few measurements could be compared to pass or fail our segregation energies in conducting compounds. Against the only one, a loosely measured free energy in NiAl, r²SCAN bound the guest too strongly, by 438% of the measured size.", "clean_boundary": {"method": "r²SCAN", "crystal": "fluorite", "sigma": 3, "disorientation_deg": 60.0, "energy_J_m2": 0.639, "excess_volume_A": 0.82, "work_of_separation_J_m2": 1.59, "roomiest_hole_radius_A": 2.51, "roomiest_hole_radius_in_the_bulk_A": 2.33, "repeat_in_coincidence_cells": 1, "found_by": "A search of 7,980 trials on interatomic potentials, ranked by the learned PET-MAD, varied the grains' slide, the boundary's number of atoms and its repeat, at the crystal's composition. r²SCAN relaxed the lowest candidates, and this is the lowest of those that ended soundly, or the simplest that ties with it."}, "in_the_perfect_crystal": [{"form": "interstitial", "r²SCAN": {"nearest_site_of_the_clean_cell_A": 2.33, "guest_to_neighbours_A": {"Si": [2.35, 2.35, 2.35, 2.35, 2.35, 2.35, 2.35, 2.35], "Ni": [2.75, 2.75, 2.75, 2.75, 2.75, 2.76]}, "guest_Voronoi_volume_A3": 10.1, "largest_move_of_the_host_A": 0.06, "guest_Bader_charge_e": -0.89}}, {"form": "interstitial", "r²SCAN": {"nearest_site_of_the_clean_cell_A": 1.38, "guest_to_neighbours_A": {"Si": [1.78, 1.78], "Ni": [2.04, 2.53]}, "guest_Voronoi_volume_A3": 12.3, "largest_move_of_the_host_A": 0.53, "guest_Bader_charge_e": -1.0, "above_the_lowest_eV": 0.83}}], "at_the_boundary": [{"form": "interstitial, with an atom of Si pushed out of its site, on the plane", "such_places_per_nm2": 15.92, "r²SCAN": {"site_without_the_guest": {"neighbours": "3 Ni at a mean 2.37 Å and 4 Si at a mean 2.58 Å", "Voronoi_volume_A3": 17.7}, "guest_to_the_pushed_atom_A": 2.85, "guest_off_that_site_A": 1.65, "guest_to_neighbours_A": {"Si": [1.72]}, "guest_Voronoi_volume_A3": 16.9, "largest_move_of_the_host_but_for_the_pushed_atom_A": 1.69, "guest_Bader_charge_e": -0.9, "segregation_energy_eV": -2.11}}, {"form": "interstitial, on the plane", "such_places_per_nm2": 15.92, "r²SCAN": {"nearest_site_of_the_clean_cell_A": 1.24, "guest_to_neighbours_A": {"Si": [1.72, 1.72]}, "guest_Voronoi_volume_A3": 19.8, "largest_move_of_the_host_A": 0.49, "guest_Bader_charge_e": -0.99, "segregation_energy_eV": -1.64}}, {"form": "interstitial, 0.6 Å from the plane", "such_places_per_nm2": 47.76, "r²SCAN": {"nearest_site_of_the_clean_cell_A": 1.44, "guest_to_neighbours_A": {"Si": [1.72], "Ni": [1.95]}, "guest_Voronoi_volume_A3": 15.8, "largest_move_of_the_host_A": 0.52, "guest_Bader_charge_e": -0.89, "segregation_energy_eV": -1.56}}, {"form": "near a site of Si, whose atom it has pushed into a hole, 0.4 Å from the plane", "such_places_per_nm2": 15.92, "r²SCAN": {"site_without_the_guest": {"neighbours": "3 Ni at a mean 2.37 Å and 4 Si at a mean 2.58 Å", "Voronoi_volume_A3": 17.7}, "guest_to_the_pushed_atom_A": 3.11, "guest_off_that_site_A": 1.42, "guest_to_neighbours_A": {"Si": [1.67]}, "guest_Voronoi_volume_A3": 16.6, "largest_move_of_the_host_but_for_the_pushed_atom_A": 0.39, "guest_Bader_charge_e": -0.92, "segregation_energy_eV": -1.55}}, {"form": "interstitial, on the plane", "such_places_per_nm2": 7.96, "r²SCAN": {"nearest_site_of_the_clean_cell_A": 2.48, "guest_to_neighbours_A": {"Si": [1.68]}, "guest_Voronoi_volume_A3": 13.6, "largest_move_of_the_host_A": 0.99, "guest_Bader_charge_e": -0.93, "segregation_energy_eV": -1.41}}, {"form": "interstitial, on the plane", "such_places_per_nm2": 23.88, "r²SCAN": {"nearest_site_of_the_clean_cell_A": 2.12, "guest_to_neighbours_A": {"Ni": [2.04, 2.04], "Si": [2.49, 2.49, 2.53, 2.53, 2.96, 2.96]}, "guest_Voronoi_volume_A3": 15.2, "largest_move_of_the_host_A": 0.18, "guest_Bader_charge_e": -0.75, "segregation_energy_eV": -1.16}}], "lowest_form": {"segregation_energy_eV": {"r²SCAN": -2.11, "PBEsol": -1.84, "RPBE": -2.04}, "agreement": "The methods agree on the sign. In r²SCAN, PBEsol and RPBE the boundary binds the guest. They span 0.27 eV, or 13% of the largest.", "second_code": "On the same structures and the relaxations' k-points, VASP's r²SCAN differs from our DFT code's by +0.027 eV, or 1.3% of the value."}, "cohesion": {"method": "The cell is parted at the weakest cut that was found for the clean boundary (others may be as weak) by 13 Å of vacuum, with a dipole correction, and relaxed. The change in the work of separation is the guest's energy on the faces less that in its lowest form at the boundary (Rice and Wang's measure), so a positive one strengthens it and a negative one embrittles it. This is ideal brittle parting, with no plasticity, and it matters only as far as the guest gathers there. r²SCAN relaxed 5 of the potential's forms on the faces.", "lab_check": "Too few measurements could be compared to pass or fail our changes to cohesion in conducting compounds. r²SCAN had the right sign for 0 of 2 guests that mechanical tests find to strengthen NiAl's boundaries, or for 2 of 2 with the guest left where the cut finds it. No other compound was checked.", "with_the_guest_in_its_lowest_form_on_or_just_under_either_face": {"form": "added, 1.7 Å beyond the outermost plane of a face that ends in Si", "r²SCAN": {"guest_to_neighbours_A": {"Si": [1.6]}, "largest_move_of_the_host_A": 0.08, "guest_Bader_charge_e": -0.88, "change_in_work_function_eV": 0.29, "segregation_energy_eV": -4.16}, "change_in_work_of_separation_eV_per_guest": {"r²SCAN": -2.04, "PBEsol": -1.81, "RPBE": -1.83}, "at_this_coverage": {"r²SCAN": {"J_m2": -0.37, "percent_of_the_clean_work": -23.4}}, "agreement": "The methods agree on the sign. In r²SCAN, PBEsol and RPBE it lowers the work of separation of the boundary. They span 0.23 eV, or 11% of the largest."}, "with_the_guest_left_where_that_cut_finds_it": {"form": "added, 2.5 Å beyond the outermost plane of a face that ends in Si, with an atom of Si pushed out of its site", "r²SCAN": {"site_without_the_guest": {"neighbours": "3 Ni at a mean 2.31 Å and 3 Si at a mean 2.60 Å"}, "guest_to_the_pushed_atom_A": 1.6, "guest_off_that_site_A": 2.96, "guest_to_neighbours_A": {"Si": [1.6]}, "largest_move_of_the_host_but_for_the_pushed_atom_A": 0.16, "guest_Bader_charge_e": -0.88, "change_in_work_function_eV": 0.43, "segregation_energy_eV": -2.71}, "change_in_work_of_separation_eV_per_guest": {"r²SCAN": -0.6, "PBEsol": -0.24, "RPBE": -0.61}, "at_this_coverage": {"r²SCAN": {"J_m2": -0.11, "percent_of_the_clean_work": -6.9}}, "agreement": "The methods agree on the sign. In r²SCAN, PBEsol and RPBE it lowers the work of this parting, which isn't the easiest. They span 0.37 eV, or 61% of the largest."}}, "structure": {"about": "The lowest form at the boundary, relaxed in r²SCAN, in Å, from the guest outwards. The boundary is normal to z.", "cell": [[9.521, -3.298, 0.0], [7.617, 6.597, 0.0], [0.0, 0.0, 32.734]], "atoms": "F 0.00 0.00 0.00; Si 0.48 1.65 0.00; Ni -0.51 -1.23 -2.02; Ni -0.51 -1.24 2.03; Si -1.85 2.17 0.00; Si 1.42 -2.38 1.21; Si 1.42 -2.38 -1.21; Si 1.38 -0.12 -2.73; Si 1.38 -0.12 2.73; Ni 1.40 2.06 -2.03; Ni 1.40 2.06 2.03; Si -2.45 -2.32 1.21; Si -2.45 -2.32 -1.20; Si -2.43 -0.12 -2.68; Si -2.43 -0.12 2.68; Si 3.30 0.96 -1.21; Si 3.30 0.96 1.21; Ni -2.51 2.08 -2.09; Ni -2.51 2.09 2.09; Ni 3.28 -1.22 -2.09; Ni 3.28 -1.22 2.09; Si -0.52 3.13 -2.74; Si -0.52 3.13 2.74; Si -0.51 -3.40 -2.65; Si -0.51 -3.40 2.65; Si -0.52 -1.16 -4.27; Si -0.52 -1.16 4.27; Si -4.37 0.95 1.21; Si -4.37 0.95 -1.21; Si 1.38 2.09 -4.29; Si 1.38 2.09 4.29; Ni -4.35 -1.23 2.08; Ni -4.35 -1.23 -2.08; Ni 1.38 -4.55 -2.11; Ni 1.38 -4.55 2.11; Si 3.28 3.17 -2.67; Si 3.28 3.17 2.67; Ni 1.38 -0.10 -5.14; Ni 1.38 -0.10 5.14; Si -2.43 2.09 -4.33; Si -2.43 2.09 4.33; Si 3.27 -1.20 -4.32; Si 3.28 -1.20 4.32; Ni -2.43 -0.11 -5.12; Ni -2.42 -0.11 5.12; Si 5.15 -0.10 -2.73; Si 5.15 -0.10 2.73; Ni 5.20 2.08 -2.07; Si -0.53 0.99 -5.86; Ni 5.20 2.08 2.07; Si -0.52 0.99 5.86; Ni -0.53 3.18 -5.14; Ni -0.52 3.18 5.15; Ni -0.53 -3.37 -5.07; Ni -0.52 -3.37 5.07; Si -4.32 -1.20 4.31; Si -4.32 -1.20 -4.31; Si 1.38 -4.52 -4.33; Si 1.38 -4.52 4.33; Si 1.38 -2.30 -5.85; Si 1.38 -2.30 5.85; Si -2.43 -2.30 -5.84; Si -2.43 -2.30 5.84; Si -6.26 -2.31 -1.21; Si -6.26 -2.32 1.21; Si 3.28 1.00 -5.86; Si 3.28 1.01 5.86; Si -6.25 -0.13 2.69; Si -6.25 -0.13 -2.69; Ni 3.28 3.19 -5.10; Ni 3.29 3.20 5.10; Si 5.19 2.09 -4.31; Si 5.19 2.09 4.31; Si 7.10 1.01 -1.23; Si 7.10 1.01 1.23; Ni 5.18 -0.10 -5.13; Ni 5.18 -0.10 5.13; Si -4.33 0.99 -5.85; Si -4.33 1.00 5.85; Si 1.38 -0.10 -7.43; Si 1.38 -0.10 7.44; Si -2.43 -0.10 -7.43; Si -2.43 -0.10 7.43; Ni -6.23 -0.10 5.11; Ni -6.24 -0.10 -5.11; Si -0.53 3.19 -7.44; Si -0.52 3.19 7.44; Si -0.53 -3.39 -7.40; Si -0.53 -3.39 7.40; Ni -0.53 0.99 -8.21; Ni -0.53 0.99 8.21; Ni 1.38 -2.30 -8.19; Ni 1.38 -2.30 8.19; Si 3.29 3.20 -7.42; Si 3.29 3.20 7.42; Ni -2.43 -2.30 -8.19; Ni -2.43 -2.30 8.19; Si -6.23 -2.30 5.84; Si -6.24 -2.31 -5.84; Ni 3.28 1.00 -8.20; Ni 3.28 1.00 8.20; Si -0.53 -1.20 -8.96; Si -0.53 -1.20 8.96; Si 5.18 -0.10 -7.43; Si 5.18 -0.10 7.43; Si 7.09 1.01 -5.83; Si 7.09 1.02 5.84; Si 1.37 2.10 -8.96; Si 1.37 2.10 8.96; Ni -4.33 1.00 -8.19; Ni -4.33 1.00 8.19; Si -2.43 2.11 -8.95; Si -2.43 2.11 8.95; Si 3.28 -1.20 -8.96; Si 3.28 -1.20 8.96; Si -6.24 -0.10 -7.42; Si -6.24 -0.10 7.42; Si -4.33 -1.20 -8.96; Si -4.33 -1.20 8.96; Si 1.38 -4.50 -8.96; Si 1.38 -4.50 8.96; Ni -6.24 -2.30 -8.19; Ni -6.23 -2.30 8.19; Si 5.18 2.10 -8.96; Si 5.18 2.10 8.96; Si -0.53 1.00 -10.55; Si -0.53 1.00 10.55; Ni 7.09 1.01 -8.18; Ni 7.09 1.01 8.18; Si 1.38 -2.30 -10.54; Si 1.37 -2.30 10.54; Si -2.43 -2.30 -10.54; Si -2.43 -2.30 10.54; Si 3.28 1.00 -10.54; Si 3.28 1.00 10.55; Ni -0.53 -1.20 -11.27; Ni -0.53 -1.20 11.27; Si -4.34 1.00 -10.54; Si -4.34 1.00 10.54; Ni 1.38 2.10 -11.26; Ni 1.38 2.10 11.27; Ni -2.43 2.11 -11.25; Ni -2.43 2.11 11.26; Ni 3.28 -1.20 -11.26; Ni 3.28 -1.20 11.26; Ni -4.33 -1.20 -11.26; Ni -4.34 -1.20 11.26; Si 1.38 -0.10 -12.06; Si 1.38 -0.10 12.06; Ni 1.38 -4.50 -11.26; Ni 1.38 -4.50 11.26; Si -2.43 -0.09 -12.06; Si -2.43 -0.09 12.06; Si -6.24 -2.30 -10.54; Si -6.24 -2.30 10.54; Si -0.53 3.20 -12.06; Si -0.53 3.20 12.06; Si -0.53 -3.40 -12.06; Si -0.53 -3.40 12.06; Ni 5.19 2.10 -11.26; Ni 5.18 2.10 11.26; Si 7.09 1.01 -10.53; Si 7.09 1.01 10.53; Si 3.28 3.20 -12.06; Si 3.28 3.20 12.06; Si 5.18 -0.10 -12.06; Si 5.18 -0.10 12.06; Si -6.24 -0.10 -12.06; Si -6.24 -0.10 12.06; Si -0.53 -1.19 -13.72; Si -0.53 -1.19 13.72; Si 1.38 2.11 -13.72; Si 1.38 2.11 13.72; Si -2.43 2.11 -13.71; Si -2.43 2.11 13.71; Si 3.28 -1.19 -13.71; Si 3.28 -1.19 13.71; Ni 1.38 -0.09 -14.29; Ni 1.38 -0.09 14.29; Si -4.34 -1.19 -13.71; Si -4.34 -1.19 13.71; Ni -2.43 -0.09 -14.29; Si 1.38 -4.49 -13.71; Ni -2.43 -0.09 14.29; Si 1.38 -4.49 13.71; Ni -0.53 3.21 -14.29; Ni -0.53 3.21 14.29; Ni -0.53 -3.39 -14.29; Ni -0.53 -3.39 14.29; Si 5.19 2.11 -13.71; Si 5.19 2.11 13.72; Ni 3.28 3.21 -14.29; Ni 3.28 3.21 14.29; Ni 5.19 -0.09 -14.29; Ni 5.19 -0.09 14.29; Si -0.53 1.01 -15.17; Si -0.53 1.01 15.17; Si 1.38 -2.29 -15.17; Si 1.38 -2.29 15.17; Si -2.43 -2.29 -15.17; Si -2.43 -2.29 15.17; Si 3.28 1.01 -15.17; Si 3.28 1.01 15.17; Ni -6.24 -0.09 -14.29; Ni -6.24 -0.09 14.29; Si -4.33 1.01 -15.17; Si -4.33 1.01 15.17; Si -6.24 -2.29 -15.17; Si -6.24 -2.29 15.17; Si 7.09 1.01 -15.17; Si 7.09 1.01 15.17"}, "run_times": ["relaxations with the learned potential PET-MAD, which propose the guest's sites, 4 runs (96 to 210 atoms): 256 to 686 s each on 16 vCPUs (AMD EPYC, AMD EPYC 9755).", "r²SCAN relaxation in our DFT code, 5 runs (96 to 97 atoms): 101 to 169 s each on 8 vCPUs (AMD EPYC, Intel Xeon).", "r²SCAN single point, with a search for lower electronic states, in our DFT code, 3 runs (96 to 97 atoms): 470 to 655 s each on 8 vCPUs (AMD EPYC).", "PBEsol stresses of the perfect crystal, for its lattice, in our DFT code (3 atoms): 6 s on 16 vCPUs (AMD EPYC).", "PBEsol single point, with a search for lower electronic states, in our DFT code, 2 runs (96 to 97 atoms): 281 to 307 s each on 8 vCPUs (AMD EPYC).", "RPBE stresses of the perfect crystal, for its lattice, in our DFT code (3 atoms): 6 s on 16 vCPUs (AMD EPYC).", "RPBE single point, with a search for lower electronic states, in our DFT code, 2 runs (96 to 97 atoms): 262 to 328 s each on 8 vCPUs (AMD EPYC).", "r²SCAN relaxation in our DFT code, 11 runs (210 to 211 atoms): 247 to 702 s each on 16 vCPUs (AMD EPYC, Intel Xeon).", "r²SCAN relaxation in our DFT code, 27 runs (210 to 211 atoms): 13 to 33 s each on one H100.", "r²SCAN single point, with a search for lower electronic states, in our DFT code (210 atoms): 724 s on 32 vCPUs (AMD EPYC).", "r²SCAN single point, with a search for lower electronic states, in our DFT code, 9 runs (210 to 211 atoms): 67 to 124 s each on one H100.", "PBEsol single point, with a search for lower electronic states, in our DFT code, 5 runs (210 to 211 atoms): 30 to 51 s each on one H100.", "RPBE single point, with a search for lower electronic states, in our DFT code, 5 runs (210 to 211 atoms): 34 to 49 s each on one H100."]}